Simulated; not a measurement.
{"formula": "CaGa2SiO6", "space_group": "C2/c", "property": "effective masses", "method": {"name": "r²SCAN without spin–orbit coupling or phonons, as the bare bands' conductivity masses, averaged over each edge's carriers at 300 K", "program": "The DFT code and BoltzTraP2 26.3.1", "known_error": "In our tests against HSE06 with spin–orbit coupling, r²SCAN's mean masses were 8% off for the electrons of 12 semiconductors and 13% off for the holes of nine, which were mostly too light."}, "notes": ["A carrier's mass is the harmonic mean over directions.", "The distance to the next band is the least at one k-point, among the states within 0.1 eV of the edge.", "Coordinates of k are in the reciprocal axes of the conventional cell.", "The remaining notes are on the crystal's structure and ground state.", "The gap in r²SCAN is typically 20 to 30% too narrow, by our tests."], "structure": {"cell": {"a": 10.602, "b": 8.864, "c": 6.085, "beta": 117.8}, "sites": [["Ca", "4e", 0, 0.1877, 0.25], ["Ga", "8f", 0.1972, 0.4415, 0.1683], ["Si", "4e", 0, 0.8196, 0.25], ["O", "8f", 0.0968, 0.2723, 0.0009], ["O", "8f", 0.1048, 0.077, 0.6838], ["O", "8f", 0.1604, 0.4145, 0.4331]], "relaxed_in": "r²SCAN", "starting_structure": "a calculated one from the Alexandria database"}, "values": {"electron_mass_mₑ": 0.44, "electron_masses_by_direction_mₑ": {"at 4° from c": 0.39, "at 4° from the normal to the bc plane": 0.46, "along b": 0.47}, "electron_density_of_states_mass_mₑ": 0.43, "effective_density_of_conduction_states_at_300_K_per_cm3": 7.2e+18, "conduction_bottom_at": "Γ", "distance_to_the_next_conduction_band_eV": 1.92, "hole_mass_mₑ": 2.9, "hole_masses_by_direction_mₑ": {"at 5° from the normal to the bc plane": 1.8, "along b": 3.0, "at 5° from c": 6.0}, "hole_density_of_states_mass_mₑ": 2.9, "effective_density_of_valence_states_at_300_K_per_cm3": 1.3e+20, "valence_top_at": "zone-boundary point k = (1, 0, 0)", "distance_to_the_next_valence_band_eV": 0.28}, "ground_state": {"method": "r²SCAN", "program": "dft", "energy_above_hull_meV_per_atom": 73, "magnetic_order": "none"}, "run_times": {"this_property": ["r²SCAN single point with band energies, 5 runs (20 atoms, 36 k-points): from 11 s (bands at 124 k-points) to 20 s (bands at 301 k-points) on 16 vCPUs, summing to 78 s.", "BoltzTraP2, band interpolation and Boltzmann transport (20 atoms, 3 bands, 451 irreducible k-points): 5 s on 4 vCPUs (AMD EPYC).", "Together these used 21 vCPU-minutes."]}}